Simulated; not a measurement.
{"formula": "Tb2ReC2", "space_group": "Pnma", "property": "relaxed structure and formation energy", "method": {"name": "r²SCAN", "program": "our DFT code", "known_error": "On compounds of trivalent lanthanides with 4f in the core in our tests, it missed measured volumes by 1.5% and five formation enthalpies by 0.1 eV per atom on average. Its competing phases and elements may have used any of our builds. Put on one zero, their energies agreed within 0.13 meV per atom in nine of ten, but about one magnetic run in fifty ended in another state."}, "notes": ["A learned potential took the relaxation's first steps, and DFT finished it. No distortion of lower symmetry was looked for, except any that an order of spins or orbitals brings, so the crystal may be unstable against one.", "The values with spin–orbit coupling rest on a further run, with no atom moved. All the others leave it out. In our tests on six compounds, our DFT code and VASP differed by 0.01 eV per atom on average in the coupling's effect on the formation energy. The coupling's change in the states at the Fermi level is from a coarse mesh of k-points, which in our tests left it up to 0.06 per eV per atom off.", "The hull is built from a list of measured and predicted phases of these elements, in the same method. Most of those were relaxed by a learned potential and then loosely by DFT, which in a few left the potential's cell as it was.", "The states at the Fermi level are averaged over about 0.1 eV.", "A label such as Tb1 counts that element's sites, in the structure's order.", "Our list of phases has no other structure of this formula, so none was compared.", "Tb is calculated as trivalent, with its 4f electrons held in the core, so their moment and levels are left out. Its PAW file is pslibrary's, regenerated with an added f projector that was set by agreement with VASP.", "Holding 4f in the core leaves false steps in formation energy from one lanthanide to the next. The energy above the hull mostly cancels these steps. A frozen 4f shell overstates the lanthanides' contraction.", "Its values with spin–orbit coupling are our DFT code's without it, plus the changes that VASP finds in r²SCAN, since our DFT code can't add it with our PAW files that hold 4f electrons in the core."], "structure": {"cell": {"a": 6.572, "b": 5.142, "c": 9.898}, "sites": [["Tb", "4c", 0.0314, 0.25, 0.2152], ["Tb", "4c", 0.1816, 0.25, 0.5551], ["Re", "4c", 0.2231, 0.25, 0.8638], ["C", "4c", 0.3194, 0.25, 0.0457], ["C", "4c", 0.4564, 0.25, 0.7411]], "relaxed_in": "r²SCAN", "before_relaxation": {"source": "a calculated one from the Materials Project", "space_group": "Pnma", "cell": {"a": 6.582, "b": 5.139, "c": 9.901}, "sites": [["Tb", "4c", 0.0317, 0.25, 0.2147], ["Tb", "4c", 0.181, 0.25, 0.5556], ["Re", "4c", 0.2229, 0.25, 0.8641], ["C", "4c", 0.32, 0.25, 0.0465], ["C", "4c", 0.4561, 0.25, 0.7411]]}}, "values": {"formation_energy_eV_per_atom": -0.556, "energy_above_hull_meV_per_atom": 0, "band_gap_eV": 0.0, "states_at_fermi_level_per_eV_per_atom": 0.37, "unenhanced_sommerfeld_coefficient_mJ_per_K2_per_mol_of_atoms": 0.87, "density_g_per_cm3": 10.49, "volume_Å3_per_atom": 16.72, "magnetic_order_without_4f_moments": "none", "formation_energy_with_spin_orbit_eV_per_atom": -0.54, "band_gap_with_spin_orbit_eV": 0.0, "states_at_fermi_level_with_spin_orbit_per_eV_per_atom": 0.37, "dimensions_of_bonding": 3, "is_polar": false, "nearest_neighbours_Å": {"Re–C": 1.91, "Tb–C": 2.5}, "neighbours": {"Tb1": "4 C (1 at 2.53, 2 at 2.58 and 1 at 2.75 Å), 5 Re (2 at 3.16, 2 at 3.37 and 1 at 3.70 Å) and 8 Tb at 3.36 to 3.71 Å", "Tb2": "5 C (1 at 2.50, 2 at 2.57 and 2 at 2.58 Å), 4 Re (1 at 3.07, 1 at 3.12 and 2 at 3.25 Å) and 8 Tb at 3.51 to 3.71 Å [1 more Re at 3.65 Å]", "Re": "3 C (1 at 1.91, 1 at 1.96 and 1 at 2.04 Å) and 8 Tb at 3.07 to 3.37 Å [distorted ReC₃ trigonal plane]", "C1": "1 Re at 1.91 Å and 5 Tb at 2.53 to 2.75 Å", "C2": "2 Re at 1.96 and 2.04 Å (172° apart) and 4 Tb (1 at 2.50 and 3 at 2.58 Å)"}, "shortest_distances_of_other_pairs_Å": {"Re–Re": 3.98}, "lowest_mixture_of_other_formulas": [{"formula": "Tb3ReC3", "space_group": "Cmcm", "share_of_atoms": 0.933, "formation_energy_eV_per_atom": -0.535, "structure_is_from": "Alexandria"}, {"formula": "Re", "share_of_atoms": 0.067}], "energy_above_that_mixture_meV_per_atom": -56}, "notes_on_the_results": {"notes": ["Through its 4 C, Tb1 shares edges with 4 Tb, and corners with 6 Tb (Tb–C–Tb 79 to 168°) and 6 Re. Through its 5 C, Tb2 shares edges with 6 Tb and 2 Re, and corners with 6 Tb (Tb–C–Tb 82 to 176°) and 3 Re. Through its 3 C, Re shares edges with 2 Tb, and corners with 9 Tb and 2 Re (Re–C–Re 172°).", "The formation energy is relative to hcp Tb (taken without spin, though weak 5d moments would lower that metal by about 20 meV per atom in r²SCAN with 4f frozen), hcp Re and graphite.", "The relaxed crystal is itself among the listed phases, one from the Materials Project, and the Materials Project or the COD lists a sample in its space group.", "No lower state came from starting with parallel or opposed spins."]}, "run_times": {"relaxation_and_ground_state": ["The learned potential PET-OMat, first guess at the structure, which DFT may not use (20 atoms): 12 s on 4 vCPUs (AMD EPYC).", "Our DFT code, r²SCAN single point, 2 runs (20 atoms): 20 s (108 k-points, light settings) and 41 s (36 k-points, spin-polarised) on 4 vCPUs (AMD EPYC).", "Our DFT code, r²SCAN single point, 9 runs (20 atoms): from 12 s to 32 s (both of those: 108 k-points, spin-polarised, light settings) on 16 vCPUs (AMD EPYC), summing to 3.0 min.", "Our DFT code, r²SCAN relaxation (20 atoms, 120 k-points, 5 steps): 14 s on 16 vCPUs (AMD EPYC).", "Our DFT code, r²SCAN single point with band energies (20 atoms, 140 k-points, bands at 150 k-points): 40 s on 16 vCPUs (AMD EPYC)."]}}